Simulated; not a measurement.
{"formula": "Ba2PrRuO6", "space_group": "Fm-3m", "property": "lattice thermal conductivity", "of": {"temperature_K": 300}, "method": {"name": "harmonic phonons by finite displacements in r²SCAN", "program": "Our DFT code for the forces and phonopy 4.13 for the interpolation, with our own scripts for the force constants and sums", "known_error": "In our tests of r²SCAN, 11 of 136 crystals with a measured structure had an imaginary mode, and in 7 crystals whose lowest mode was at 20i to 73i cm⁻¹, VASP's lay within 9 cm⁻¹ of it."}, "notes": ["Its magnetic state has less symmetry than its space group, as has any distortion that comes with it, which can split modes, and where it makes two kinds of one named point, the softer is listed.", "Our tests of these vibrations against measurement had no crystal with a partly filled 4f shell in the core.", "The remaining notes are on the crystal's structure and ground state.", "Pr is calculated as trivalent, with its 4f electrons held in the core, so their moment and levels are left out. Its PAW file is pslibrary's, regenerated with an added f projector that was set by agreement with VASP.", "Pr's filled 4f level can really lie above the anions' bands, and narrow the gap greatly.", "r²SCAN can choose the wrong magnetic order, or give one to a crystal that really has none."], "caution": "Some of these results are doubtful; see the notes after them.", "structure": {"cell": {"a": 8.554}, "sites": [["Ba", "8c", 0.25, 0.25, 0.25], ["Pr", "4a", 0, 0, 0], ["Ru", "4b", 0.5, 0.5, 0.5], ["O", "24e", 0.2719, 0, 0]], "relaxed_in": "r²SCAN", "starting_structure": "a calculated one from the Materials Project"}, "values": {"conductivity_W_per_m_K": null}, "ground_state": {"method": "r²SCAN", "program": "our DFT code", "energy_above_hull_meV_per_atom": 0, "magnetic_order_without_4f_moments": "antiferromagnetic"}, "notes_on_the_results": {"notes": ["No conductivity was calculated, since the Boltzmann equation needs every phonon to be real.", "There are imaginary modes at 3 of the 4 wavevectors that were calculated. The lowest calculated mode is 92i cm⁻¹ at Γ. It has 100% of its kinetic energy on O. O moves furthest. So the crystal would distort at 0 K, unless zero-point motion prevents it. Heat can make such a structure stable, which harmonic phonons can't show.", "The remaining notes are on the crystal's structure and ground state.", "Without a U, the gap in r²SCAN of a compound with moments on an open d shell can be several times too narrow.", "The ground state leaves out spin–orbit coupling, which is strong on Ru, and can change or remove the moments, and with them the order and any gap."]}, "run_times": {"this_property": ["Our DFT code, r²SCAN single point (20 atoms, 108 k-points, spin-polarised): 36 s on 4 vCPUs (AMD EPYC).", "Our DFT code, r²SCAN single point, 29 runs (spin-polarised): from 16 s (20 atoms, 108 k-points) to 66 s (40 atoms, 54 k-points) on 16 vCPUs, summing to 18 min.", "Our DFT code, PBEsol+U single point, 2 runs (20 atoms, spin-polarised): 14 s (36 k-points) and 18 s (108 k-points) on 4 vCPUs (AMD EPYC).", "Our DFT code, PBEsol+U relaxation (20 atoms, 36 k-points, spin-polarised, 5 steps): 46 s on 4 vCPUs (AMD EPYC).", "Our DFT code, PBEsol+U single point with band energies, 3 runs (20 atoms, 108 k-points, spin-polarised): from 15 s (bands at 32 k-points) to 24 s (bands at 65 k-points) on 16 vCPUs (AMD EPYC), summing to 54 s.", "Our DFT code, PBEsol+U DFPT permittivity and Born charges with their ground state (20 atoms, 72 k-points, 144-point k-mesh for the field's response in a reduced basis, spin-polarised): 5.3 min on 16 vCPUs (AMD EPYC).", "phonopy, phonon spectrum and thermal properties from given force constants (10 atoms): 3 s on 4 vCPUs (AMD EPYC).", "phonopy, phonon density of states from given force constants (10 atoms): 2 s on 4 vCPUs (AMD EPYC).", "Together these used 6.6 vCPU-hours."]}}